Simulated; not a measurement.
{"formula": "Zr2Pd3Ag", "space_group": "P4mm", "property": "Bader charges", "method": {"name": "r²SCAN, with Bader's analysis of the density", "program": "our DFT code", "known_error": "In our tests on over 100 crystals, our DFT code's and VASP's mean charges of an element differed by 0.01 e in the median, and by about 0.3 e at most, in perchlorates, where our DFT code's match a calculation with all the electrons."}, "notes": ["Sites are numbered by element in the order of the structure's list, and are given only where an element's atoms differ by 0.05 e or more.", "A Bader charge is not an oxidation state: in a salt it's usually smaller, and in an alloy it also counts how the atoms share the space.", "Our own script averages the atoms' charges, and gives any maximum of the density on a bond between two like atoms of a non-metal or metalloid to those atoms.", "Electrons between the atoms, as in an electride, count as an atom's unless the density has a maximum there."], "values": {"mean_charges_e": {"Zr": 1.72, "Pd": -0.95, "Ag": -0.59}, "charges_of_unlike_sites_e": {"Pd1": -0.93, "Pd2": -0.92, "Pd3": -1.0}, "mean_basin_volumes_Å3": {"Zr": 13.4, "Pd": 19.8, "Ag": 19.3}}, "structure": {"cell": {"a": 3.48, "c": 8.705}, "sites": [["Zr", "1a", 0, 0, 0], ["Zr", "1b", 0.5, 0.5, 0.4818], ["Pd", "1a", 0, 0, 0.3245], ["Pd", "1a", 0, 0, 0.6506], ["Pd", "1b", 0.5, 0.5, 0.1465], ["Ag", "1b", 0.5, 0.5, 0.8165]], "relaxed_in": "r²SCAN", "starting_structure": "a calculated one from the Open Quantum Materials Database"}, "ground_state": {"method": "r²SCAN", "program": "our DFT code", "energy_above_hull_meV_per_atom": 0, "magnetic_order": "none"}, "run_times": {"this_property": ["Our DFT code, r²SCAN single point with Bader charges (6 atoms, 784 k-points): 27 s on 4 vCPUs (AMD EPYC)."]}}